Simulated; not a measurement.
{"formula": "RbBi3S5", "space_group": "Pnma", "property": "band gap", "method": {"name": "HSE06, without phonons or spin–orbit coupling, but for the values that name the coupling", "program": "dft", "known_error": "In our tests on 56 compounds of Tl, Pb or Bi, HSE06 without spin–orbit coupling missed the measured gap by 0.5 eV on average, and was usually too wide."}, "notes": ["HSE06's band edges were sought on its k-mesh, at points where the ground state's bands lie at or near their edges, and where its own levels pointed to a narrower gap. So a place that symmetry doesn't fix is usually taken from those bands, and is only rough.", "The change that spin–orbit coupling makes to the gap is from HSE06 made self-consistent with it.", "HSE06's band edges weren't searched for again with the coupling, so its gap with that may really be narrower.", "In our tests on 16 gaps under 4 eV, HSE06 with the coupling was 0.2 eV narrower than measured on average, and it can be 1 eV narrower in an ionic crystal.", "Coordinates of k are in the reciprocal axes of the conventional cell."], "caution": "The crystal's structure or ground state is in some doubt; see the notes after the results.", "structure": {"cell": {"a": 11.758, "b": 4.063, "c": 21.107}, "sites": [["Rb", "4c", 0.0036, 0.25, 0.1083], ["Bi", "4c", 0.1317, 0.25, 0.6434], ["Bi", "4c", 0.1492, 0.25, 0.307], ["Bi", "4c", 0.324, 0.25, 0.9739], ["S", "4c", 0.0148, 0.25, 0.4191], ["S", "4c", 0.2151, 0.25, 0.8663], ["S", "4c", 0.2418, 0.25, 0.1875], ["S", "4c", 0.2996, 0.25, 0.5257], ["S", "4c", 0.4902, 0.25, 0.759]], "relaxed_in": "r²SCAN+rVV10", "starting_structure": "a calculated one from the Materials Cloud three-dimensional crystals database, as copied in the data set Massive Atomic Diversity"}, "values": {"band_gap_eV": 2.0, "gap_type": "indirect", "valence_top_at": "near k = (0, 0.33, 0)", "conduction_bottom_at": "near k = (0.22, 0, 0)", "least_direct_gap_eV": 2.04, "least_direct_gap_at": "Γ", "band_gap_with_spin_orbit_eV": 1.59, "least_direct_gap_with_spin_orbit_eV": 1.67}, "ground_state": {"method": "r²SCAN+rVV10", "program": "dft", "energy_above_hull_meV_per_atom": 0, "band_gap_eV": 1.7, "band_gap_with_spin_orbit_eV": 1.33, "magnetic_order": "none"}, "notes_on_the_results": {"notes": ["The remaining notes are on the crystal's structure and ground state.", "The ground state's band edges weren't searched for again with spin–orbit coupling, so its gap with that may be too wide."]}, "run_times": {"this_property": ["HSE06 single point with band energies, 2 runs (36 atoms, 6 k-points): 34 s (bands at 2 k-points) and 54 s (bands at 9 k-points) on 32 vCPUs (AMD EPYC).", "HSE06+SOC single point with band energies (36 atoms, 6 k-points, bands at 2 k-points): 2.5 min on 32 vCPUs (AMD EPYC).", "Together these used 2.1 vCPU-hours."]}}